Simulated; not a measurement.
{"formula": "LaNiSi2", "space_group": "Cmmm", "property": "optical response and colour of a metal", "method": {"name": "r²SCAN", "program": "dft", "known_error": "In our tests on 21 metals, its reflectance near 633 nm missed the measured one by 4 percentage points in the median, but by 19 to 28 in copper, TiN and AuAl₂, and in an earlier test by 38 in VN."}, "notes": ["The spectrum is that of independent particles, without local fields or spin–orbit coupling. The free electrons' damping isn't calculated, but taken as 0.1 eV. The transitions between bands are smeared by 0.1 eV, and their lifetimes, which would smooth peaks and dips, are left out.", "A reflectance is a flat surface's at normal incidence, and the colour is that of its mirror reflection in daylight. They and ε are means over polarisations. The film is free-standing and has that mean ε, and the sunlight is AM1.5G. The sphere is far smaller than the wavelength, and a value for a range is a mean over photon energy.", "r²SCAN misplaces the f levels of La, so the transitions from or to them are unreliable.", "The lowest plasmon is taken as the first energy at which ε₁ rises through zero with an ε₂ under 2, or under 5 if that zero is sharp. The strongest peak of energy loss can lie far higher. Over 8 eV ε₁ often grazes zero, so the plasmon can be many eV wide, and another zero could have counted. Its energy hasn't been tested against measurement."], "structure": {"cell": {"a": 4.058, "b": 16.837, "c": 4.238}, "sites": [["La", "4i", 0, 0.3549, 0], ["Ni", "4j", 0, 0.0717, 0.5], ["Si", "2a", 0, 0, 0], ["Si", "2c", 0.5, 0, 0.5], ["Si", "4j", 0, 0.2101, 0.5]], "relaxed_in": "r²SCAN", "starting_structure": "a calculated one from the Alexandria database"}, "values": {"unscreened_plasma_energy_of_free_electrons_eV": 3.89, "least_unscreened_plasma_energy_over_polarisations_eV": 2.41, "polarisation_of_plasmon_and_onset": "along a", "lowest_plasmon_eV": 15.01, "interband_onset_eV": null, "reflectance_percent": {"450 nm": 46, "550 nm": 53, "633 nm": 54, "650 nm": 53}, "permittivity_at_633_nm": {"ε1": 1.5, "ε2": 22}, "interband_ε2": {"0.5 eV": 35, "0.75 eV": 22, "1 eV": 26, "1.25 eV": 25, "1.5 eV": 22, "2 eV": 21, "3 eV": 12, "5 eV": 11}, "colour_CIELAB": {"L*": 78, "a*": -1, "b*": 7, "C*": 7}, "sunlight_absorbed_by_an_opaque_piece_percent": 46, "daylight_through_a_10_nm_film_percent": 26, "width_of_hyperbolic_range_eV": 0.0, "absorption_of_a_small_sphere_in_water_um2_per_um3": {"400 to 700 nm": 17, "700 to 1350 nm": 5.3}, "mean_interband_ε2_from_800_to_2500_nm": 25}, "ground_state": {"method": "r²SCAN", "program": "dft", "energy_above_hull_meV_per_atom": 69, "magnetic_order": "none"}, "notes_on_the_results": {"notes": ["The free electrons' plasma energy is 3.89 eV (4.7 along a, 2.4 along b and 4.1 along c). The plasmon is given for light polarised along a, where the crystal conducts best. That polarisation's ε₁ first rises through zero at 0.91 eV, but with an ε₂ of 30 that is too damped to count as a plasmon. The lowest zero that is sharp, or has little loss, is the plasmon at 15.01 eV.", "For light polarised along a, the ε₂ of the transitions between bands is already over 1 at 0.3 eV, the lowest energy that is looked at, so no onset is given. A clear window, in which it stays under 1 just above the plasmon, is looked for only where the plasmon lies under 5 eV.", "At 633 nm, by axis, ε is 0.29 + 17i along a, 7.7 + 20i along b and −3.4 + 28i along c. Depending on the polarisation, it reflects 51% along a, 49% along b and 61% along c, a contrast of 12 points.", "The absorption of a small sphere of it in water has no strong, clear peak between 0.5 and 5 eV, but rises to 45 μm² per μm³ by 5 eV. The sphere's plasmon needs ε₁ near −3.5 and a small ε₂.", "From 1.06 eV to 3.10 eV, ε₁ is negative for one polarisation and positive for another, and that is the widest of several such stretches. But to count as hyperbolic it has to be larger in size than ε₂ in both, and no such range is 0.05 eV wide. Within that stretch it comes nearest at 1.52 eV, where ε is −7.6 + 22i along a, 11 + 19i along b and 5.0 + 24i along c.", "The remaining notes are on the crystal's structure and ground state.", "The crystal lies 69 meV per atom above another structure of this formula, one from the Materials Project in space group Cmcm."]}, "run_times": {"this_property": ["r²SCAN single point with independent-particle optics (8 atoms, 450 k-points, 225-point k-mesh for the optics, 115 bands, k·p interpolation between the k-points): 3.2 min on 4 vCPUs (Intel Xeon)."]}}